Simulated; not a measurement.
{"formula": "Fe6GeSi", "space_group": "P4/mmm", "property": "surface energy and work function", "of": {"face": "(0 0 1)", "terminations": ["2 Fe, with FeSi at 1.30 Å beneath it as cut", "FeGe, with 2 Fe at 1.38 Å beneath it as cut"]}, "method": {"name": "r²SCAN on a slab", "program": "dft", "known_error": "In our r²SCAN tests on four faces of Fe and Ni, work functions were 0.25 to 1.0 eV too low, and Fe's mean surface energy matched measurement; other magnets' are untested."}, "notes": ["The slab was started in the crystal's magnetic order, and no other was tried at the face.", "The surface stress is rough: in our test on one face of a metal, it went from 0.8 to 1.9 N/m with the mesh and the thickness.", "The moments are sizes, for each element's outermost atoms, however deep those lie. Each is within a sphere whose radius is about 0.4 of its atom's shortest bond, so a change in that bond at the face changes the value by that alone.", "The cut breaks 34.6 Fe–Fe (2.50 to 2.77 Å), 28.8 Fe–Ge (2.50 to 2.68 Å) and 5.8 Fe–Si (2.68 Å) bonds per nm², for the two new faces together.", "The slab's two sides differ, so its energy and stress are their means, and any pair of numbers is in the order of the terminations.", "The slab is bare and stoichiometric. A learned potential (PET-OMat) chose its cut and starting positions, from which r²SCAN relaxed it, with its middle held. A reconstruction may have been missed, and no other thickness was tried.", "The remaining notes are on the crystal's structure and ground state.", "r²SCAN puts the magnetic metals Cr, Fe and Co too low in energy beside many of their compounds, so one that has been made can seem unstable, most of all where that element is among its competing phases.", "r²SCAN can give a metal moments that are too large, or that the real one lacks, and can choose the wrong order."], "caution": "The crystal's structure or ground state is in some doubt; see the notes after the results.", "structure": {"cell": {"a": 4.167, "c": 5.363}, "sites": [["Fe", "1a", 0, 0, 0], ["Fe", "1d", 0.5, 0.5, 0.5], ["Fe", "4i", 0, 0.5, 0.2419], ["Ge", "1b", 0, 0, 0.5], ["Si", "1c", 0.5, 0.5, 0]], "relaxed_in": "r²SCAN", "starting_structure": "a calculated one from the Open Quantum Materials Database", "slab": {"atoms": 16, "thickness_A": 10.7, "surface_cell": {"a": 4.17, "b": 4.17, "gamma": 90.0}}}, "values": {"mean_surface_energy_J_per_m2": 2.04, "work_function_eV": [3.88, 4.04], "mean_tensile_surface_stress_averaged_over_directions_N_per_m": 3.5, "outer_atoms_move_out_from_slab_middle_A": [{"Fe": 0.04}, {"Fe": -0.08, "Ge": 0.04}], "moment_within_spheres_of_topmost_atoms_μB": [{"Fe": 3.09}, {"Fe": 3.03}], "their_moment_within_spheres_in_the_crystal_μB": [{"Fe": 2.38}, {"Fe": 2.74}]}, "ground_state": {"method": "r²SCAN", "program": "dft", "energy_above_hull_meV_per_atom": 40, "magnetic_order": "ferromagnetic"}, "notes_on_the_results": {"notes": ["Another cut of this face gives 2.17 J/m².", "The remaining notes are on the crystal's structure and ground state.", "Another structure of this formula, one built by analogy with a form of Ni₆GeSi, in space group P4/mmm too but with its atoms arranged differently, lies 32 meV per atom below the crystal."]}, "run_times": {"this_property": ["The learned potential PET-OMat, first guess at the structure, which DFT may not use (8 atoms): 8 s on 4 vCPUs (Intel Xeon).", "The learned potential PET-OMat, screening and relaxations of candidate slabs, 4 runs (at most 96 atoms): from 20 s (1 face) to 1.7 min (13 faces) on 16 vCPUs (Intel Xeon), summing to 3.2 min.", "r²SCAN relaxation in a fixed cell, 6 runs (spin-polarised, cell with vacuum): from 21 s (16 atoms, 81 k-points, 4 steps) to 6.6 min (64 atoms, 30 k-points, 8 steps) on 16 vCPUs, summing to 15 min.", "r²SCAN single point, 11 runs (spin-polarised): from 14 s (8 atoms, 13×13×13 k-mesh) to 3.6 min (64 atoms, 56 k-points, cell with vacuum) on 16 vCPUs, summing to 16 min.", "Together these used 9.1 vCPU-hours.", "These runs were for 6 cuts of its faces together."]}}